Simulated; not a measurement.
{"material": "amorphous SiO₂/largely crystalline HfO₂ with an oxide layer of 50% Ag and 50% Lu, at 10.9×10¹⁴ cations/cm²", "family": "thinner and thicker dipole layers between amorphous silica and largely crystalline hafnia", "design": {"dopant": "Lu", "codopant": "Ag", "share": 50, "cations": 12}, "added_cations_1e14_per_cm2": {"Ag": 5.44, "Lu": 5.44}, "method": "Learned potentials made this structure. NEP89 quenched the two films, and PET-MAD relaxed them, and then, with every mass set to 25 u, melted the middle of the stack at 5000 K, held it at 3200 K for 4.5 ps, cooled it to 1400 K in 9 ps and then to 100 K, and relaxed it. r²SCAN at 500 eV (PAW, Γ point, dipole correction) then relaxed it for up to 12 steps, towards 0.12 eV/Å. Atoms tagged 0 stayed where the potentials put them, and those tagged 2 moved as one body. The undoped stacks' and crystalline oxides' values were calculated beforehand in the DFT code, with the same PAW files. A threshold shift is the vacuum step of a blank, which is the same stack with a layer of HfO₂, less this stack's. The blank's layer has as many cations as this one. What HSE06 adds to the blank is taken from a blank with eight. No cell was tested for whether bonds still join the silica to the hafnia.", "check_against_measurements": "At this dose the method failed its check. With La, Al and Y, mean shifts from the blank were 0.37 V off, where predicting no shift gives 0.29, though the three came out in the measured order. From the stack with no layer, which wasn't the check's zero, they were 0.20 V off. The measured values were interpolated or scaled from other doses, and the other elements and quantities are unchecked at this one. No measured shift was compared for Ag. No measured shift was compared for Lu.", "limits": "There is no silicon channel, gate metal or fixed charge, and the layer was put at the interface by hand. The potentials have no explicit long-range electrostatics. PET-MAD's energies favour large dipoles more than r²SCAN's do, so it probably exaggerates differences between layers. The slab's free faces can set its gap. The melt's height is fixed by an assumed volume for each oxide, which the added thickness mostly repeats.", "note": "This is one small glass. Its step scatters from glass to glass by 0.6 to 1.2 V, depending on the layer, so only the mean of many is a prediction. A state's shares are as the DFT code divides it among the atoms, and another division would give other shares.", "zero_of_the_shifts": "The blank only adds HfO₂ to HfO₂, which should shift nothing, yet its vacuum step lies 0.41 ± 0.05 V from that of the stack with no layer, for an unknown cause. So the zero of these shifts is unsure by about that much, and those from the blank were mostly more negative than the measured ones.", "threshold_shift_of_all_cells_V": {"mean": -1.001, "standard_error": 0.092, "cells": 122, "mean_from_the_stack_with_no_layer": -0.573}, "r2SCAN": {"vacuum_step_hafnia_less_silica_eV": 1.38, "slab_gap_eV": 1.678, "highest_filled_state_shares": {"Si": 0.0, "O": 0.91, "Hf": 0.03, "Ag": 0.06, "Lu": 0.0}, "lowest_empty_state_shares": {"Si": 0.04, "O": 0.43, "Hf": 0.01, "Ag": 0.47, "Lu": 0.04}, "threshold_shift_V": -3.134, "largest_force_left_eV_per_angstrom": 0.103, "dopants": {"Ag": {"effective_coordination_number": 2.95, "oxygen_bond_angstrom": 2.279, "share_of_its_oxygens_on_Si": 0.22, "share_of_its_oxygens_on_Hf": 0.67}, "Lu": {"effective_coordination_number": 5.12, "oxygen_bond_angstrom": 2.195, "share_of_its_oxygens_on_Si": 0.17, "share_of_its_oxygens_on_Hf": 0.78}}, "Si_O_Si_bridges": 45, "oxygens_on_one_Si": 6, "O_O_bonds": 0}, "structure_from_the_learned_potentials": {"cell_angstrom": [10.5, 10.5, 30.0], "elements": "Si O O O O O O O O O Si O Si O O Si Si Si O O O O Si O O O O O Si O O Si O O O Si Si O O O O O O O O Si O Si O O Si Si Si O Si Si Si Si O O Si O O Si O O O Si O O Si O O O Hf Hf Hf O O Hf Hf O O O O Hf O O O Hf O O Hf O O O Hf O O Hf Hf Hf O Hf O O O O Hf O Hf O O O Hf Hf O O O O Hf O Hf O Hf O O O O Hf O O O O O O O Hf O O O O Hf Hf O O Ag Ag Lu O Ag Ag Lu Lu O Ag O O Lu O O O O O Lu O Lu Ag", "tags": "101111111000101100001001001001001111110001001000101111111000110011000111211211111111222211121212121221211221222221112122212122121222112111211222111111111111111111111111", "positions_angstrom": [[6.723, 3.993, 11.435], [1.604, 3.578, 8.8], [0.223, 3.194, 11.029], [2.952, 2.987, 11.054], [7.426, 5.328, 12.192], [8.101, 9.858, 10.215], [9.144, 1.659, 9.608], [6.098, 4.624, 10.096], [5.59, 9.147, 10.535], [5.848, 6.997, 9.163], [1.526, 3.075, 7.267], [8.261, 9.441, 5.536], [9.398, 2.284, 11.044], [1.726, 1.472, 7.202], [9.786, 6.59, 12.052], [0.422, 7.726, 11.743], [8.939, 3.014, 6.182], [4.393, 4.19, 7.209], [9.164, 0.213, 7.659], [5.529, 4.785, 6.151], [4.434, 0.951, 10.795], [5.599, 0.946, 6.364], [9.341, 0.075, 6.041], [10.389, 9.081, 12.452], [7.541, 5.536, 7.72], [2.897, 3.779, 6.603], [6.623, 10.262, 12.587], [0.413, 10.182, 5.78], [8.28, 0.438, 8.979], [1.89, 7.361, 12.377], [4.138, 5.215, 8.442], [7.196, 8.347, 6.168], [1.755, 5.21, 11.01], [7.475, 7.942, 11.937], [0.89, 0.094, 10.54], [0.421, 0.087, 12.124], [1.501, 9.342, 9.65], [6.29, 0.882, 14.816], [1.435, 9.415, 8.02], [3.192, 10.084, 6.131], [8.231, 4.339, 5.479], [9.645, 1.136, 12.193], [5.116, 2.912, 7.905], [6.744, 0.899, 8.694], [8.363, 6.586, 9.913], [7.1, 5.345, 6.161], [7.702, 2.66, 7.206], [7.386, 6.855, 8.664], [3.015, 9.228, 10.205], [7.171, 6.848, 5.48], [1.646, 3.698, 10.417], [4.987, 5.754, 9.686], [4.154, 2.191, 11.827], [8.034, 3.054, 11.44], [4.395, 10.048, 9.97], [8.248, 6.61, 11.521], [6.977, 9.349, 11.306], [1.708, 10.411, 6.763], [7.702, 8.119, 7.698], [9.097, 1.572, 5.39], [5.905, 9.991, 14.072], [5.494, 3.158, 12.051], [4.488, 10.1, 8.36], [6.295, 1.896, 7.503], [0.668, 8.028, 10.159], [1.486, 0.476, 13.229], [5.653, 8.899, 6.186], [4.717, 10.113, 6.751], [10.487, 3.394, 6.693], [3.758, 1.839, 13.332], [2.815, 6.058, 11.9], [4.095, 6.269, 10.923], [4.866, 5.967, 24.61], [0.993, 6.032, 20.782], [5.106, 4.163, 20.319], [6.305, 9.47, 23.083], [3.022, 5.993, 17.669], [3.858, 2.826, 19.475], [1.813, 6.177, 15.772], [7.471, 9.401, 19.53], [0.944, 7.914, 19.951], [0.932, 9.662, 20.969], [6.6, 4.246, 18.964], [1.146, 4.299, 18.128], [2.425, 5.969, 24.558], [1.055, 2.469, 23.078], [10.117, 9.469, 24.609], [5.19, 0.72, 22.792], [3.995, 5.785, 19.506], [2.816, 0.695, 14.694], [8.962, 7.88, 19.874], [10.439, 7.719, 22.795], [3.046, 2.487, 17.666], [5.192, 7.718, 22.796], [4.077, 7.319, 16.68], [10.441, 4.22, 22.793], [7.858, 6.21, 19.725], [2.425, 2.469, 24.551], [9.66, 2.566, 19.015], [8.971, 4.217, 24.186], [6.308, 2.469, 23.088], [7.613, 2.16, 19.472], [10.117, 5.968, 24.609], [4.838, 7.604, 20.422], [1.219, 7.05, 18.144], [5.191, 4.218, 22.795], [2.466, 0.716, 22.596], [0.319, 9.53, 18.551], [1.056, 5.97, 23.083], [2.425, 9.472, 24.556], [3.718, 4.216, 24.184], [7.676, 2.472, 24.565], [7.719, 4.214, 22.602], [1.905, 2.196, 15.795], [0.405, 4.173, 20.06], [0.162, 9.355, 16.604], [7.718, 0.724, 22.602], [1.433, 1.423, 18.335], [7.718, 7.718, 22.601], [4.866, 9.468, 24.607], [3.719, 0.717, 24.181], [6.298, 2.635, 20.957], [6.305, 5.968, 23.085], [7.559, 9.447, 17.51], [3.72, 7.717, 24.185], [7.675, 9.472, 24.556], [5.962, 9.244, 20.92], [2.468, 4.22, 22.597], [3.068, 8.327, 19.748], [8.97, 7.718, 24.185], [10.119, 2.467, 24.606], [10.439, 0.718, 22.791], [9.441, 4.103, 16.015], [6.295, 7.608, 18.993], [4.866, 2.466, 24.61], [6.346, 0.654, 19.09], [0.949, 2.43, 20.925], [0.26, 0.767, 19.908], [7.676, 5.97, 24.558], [4.263, 9.711, 14.149], [6.121, 5.969, 20.983], [2.468, 7.718, 22.601], [1.056, 9.469, 23.081], [8.971, 0.718, 24.186], [9.892, 0.543, 16.049], [6.571, 8.745, 14.824], [3.448, 9.833, 18.259], [3.817, 0.926, 20.741], [3.064, 7.681, 14.911], [9.078, 4.785, 20.215], [2.373, 4.098, 14.758], [8.523, 0.962, 14.343], [6.311, 0.59, 16.93], [7.393, 4.325, 16.924], [8.761, 0.443, 20.004], [8.68, 4.595, 14.039], [8.349, 6.034, 17.763], [3.349, 5.626, 13.351], [10.403, 2.401, 16.96], [3.764, 4.242, 17.015], [7.54, 2.238, 17.371], [4.078, 0.934, 16.827], [9.574, 7.796, 16.033], [1.93, 9.424, 15.597], [10.447, 5.922, 16.793], [6.871, 5.689, 15.454], [7.389, 7.622, 16.374], [5.203, 5.498, 14.308]]}, "structure_after_r2SCAN": {"cell_angstrom": [10.5, 10.5, 30.0], "elements": "Si O O O O O O O O O Si O Si O O Si Si Si O O O O Si O O O O O Si O O Si O O O Si Si O O O O O O O O Si O Si O O Si Si Si O Si Si Si Si O O Si O O Si O O O Si O O Si O O O Hf Hf Hf O O Hf Hf O O O O Hf O O O Hf O O Hf O O O Hf O O Hf Hf Hf O Hf O O O O Hf O Hf O O O Hf Hf O O O O Hf O Hf O Hf O O O O Hf O O O O O O O Hf O O O O Hf Hf O O Ag Ag Lu O Ag Ag Lu Lu O Ag O O Lu O O O O O Lu O Lu Ag", "tags": "101111111000101100001001001001001111110001001000101111111000110011000111211211111111222211121212121221211221222221112122212122121222112111211222111111111111111111111111", "positions_angstrom": [[6.709, 3.98, 11.403], [1.604, 3.578, 8.8], [0.188, 3.236, 10.996], [2.925, 2.956, 11.034], [7.452, 5.299, 12.124], [8.113, 9.821, 10.17], [9.148, 1.663, 9.579], [6.084, 4.63, 10.068], [5.596, 9.153, 10.543], [5.848, 6.997, 9.163], [1.526, 3.075, 7.267], [8.261, 9.441, 5.536], [9.394, 2.283, 11.023], [1.726, 1.472, 7.202], [9.796, 6.577, 12.028], [0.413, 7.732, 11.723], [8.939, 3.014, 6.182], [4.393, 4.19, 7.209], [9.164, 0.213, 7.659], [5.529, 4.785, 6.151], [4.464, 0.976, 10.726], [5.599, 0.946, 6.364], [9.341, 0.075, 6.041], [10.353, 9.086, 12.398], [7.541, 5.536, 7.72], [2.897, 3.779, 6.603], [6.751, 10.242, 12.57], [0.413, 10.182, 5.78], [8.28, 0.438, 8.979], [1.882, 7.368, 12.341], [4.138, 5.215, 8.442], [7.196, 8.347, 6.168], [1.773, 5.209, 10.992], [7.461, 7.902, 11.905], [0.858, 0.091, 10.493], [0.421, 0.089, 12.096], [1.495, 9.338, 9.65], [6.295, 1.105, 14.641], [1.435, 9.415, 8.02], [3.192, 10.084, 6.131], [8.231, 4.339, 5.479], [9.658, 1.149, 12.16], [5.116, 2.912, 7.905], [6.744, 0.899, 8.694], [8.39, 6.591, 9.884], [7.1, 5.345, 6.161], [7.702, 2.66, 7.206], [7.386, 6.855, 8.664], [3.011, 9.243, 10.204], [7.171, 6.848, 5.48], [1.636, 3.698, 10.421], [4.981, 5.765, 9.68], [4.148, 2.174, 11.796], [8.0, 3.019, 11.373], [4.399, 10.046, 9.974], [8.262, 6.588, 11.495], [7.003, 9.327, 11.286], [1.708, 10.411, 6.763], [7.702, 8.119, 7.698], [9.097, 1.572, 5.39], [5.973, 10.132, 14.026], [5.469, 3.165, 12.002], [4.488, 10.1, 8.36], [6.295, 1.896, 7.503], [0.673, 8.011, 10.133], [1.538, 0.45, 13.132], [5.653, 8.899, 6.186], [4.717, 10.113, 6.751], [10.487, 3.394, 6.693], [3.791, 1.773, 13.277], [2.827, 6.092, 11.855], [4.061, 6.354, 10.841], [5.362, 5.802, 24.279], [1.461, 5.853, 20.529], [5.485, 4.007, 20.114], [6.801, 9.305, 22.752], [3.285, 5.859, 17.501], [4.26, 2.693, 19.239], [2.037, 6.044, 15.571], [7.969, 9.249, 19.28], [1.086, 7.708, 19.706], [1.408, 9.471, 20.632], [7.014, 4.102, 18.742], [1.633, 4.067, 17.935], [2.92, 5.804, 24.228], [1.55, 2.304, 22.747], [10.613, 9.304, 24.279], [5.686, 0.555, 22.461], [4.433, 5.608, 19.22], [2.881, 0.565, 14.652], [9.411, 7.676, 19.608], [10.935, 7.554, 22.464], [3.349, 2.424, 17.487], [5.687, 7.553, 22.466], [4.289, 7.206, 16.455], [10.936, 4.055, 22.463], [8.208, 6.006, 19.445], [2.92, 2.305, 24.22], [9.992, 2.482, 18.817], [9.466, 4.053, 23.856], [6.804, 2.304, 22.757], [7.986, 1.98, 19.171], [10.613, 5.804, 24.279], [5.209, 7.474, 20.053], [1.415, 6.781, 17.97], [5.686, 4.053, 22.465], [2.962, 0.552, 22.265], [0.578, 9.39, 18.268], [1.551, 5.805, 22.753], [2.92, 9.308, 24.226], [4.214, 4.052, 23.853], [8.171, 2.307, 24.235], [8.214, 4.05, 22.272], [2.128, 2.154, 15.644], [0.832, 4.022, 19.845], [0.02, 9.335, 16.401], [8.214, 0.56, 22.272], [1.761, 1.265, 18.101], [8.213, 7.554, 22.271], [5.361, 9.303, 24.276], [4.214, 0.552, 23.851], [6.699, 2.446, 20.64], [6.8, 5.803, 22.755], [8.322, 9.373, 17.248], [4.215, 7.552, 23.854], [8.171, 9.308, 24.226], [6.438, 9.04, 20.596], [2.964, 4.056, 22.267], [3.448, 8.06, 19.331], [9.465, 7.554, 23.855], [10.614, 2.303, 24.276], [10.935, 0.554, 22.461], [9.694, 3.992, 15.806], [6.716, 7.535, 18.553], [5.362, 2.302, 24.279], [6.747, 0.406, 18.793], [1.403, 2.268, 20.628], [0.677, 0.599, 19.683], [8.171, 5.805, 24.228], [4.386, 9.676, 13.989], [6.516, 5.853, 20.651], [2.963, 7.554, 22.27], [1.551, 9.304, 22.751], [9.466, 0.554, 23.856], [10.094, 0.609, 15.73], [6.664, 9.112, 15.094], [3.692, 9.668, 17.965], [4.408, 0.582, 20.371], [3.147, 7.646, 14.794], [9.544, 4.762, 19.928], [2.591, 4.01, 14.56], [8.514, 1.418, 14.373], [6.625, 0.354, 16.676], [7.604, 4.174, 16.664], [9.163, 0.305, 19.749], [8.846, 4.498, 13.881], [8.613, 5.885, 17.477], [3.477, 5.703, 13.25], [10.72, 2.342, 16.779], [4.095, 4.155, 16.748], [7.829, 2.079, 17.092], [4.293, 0.804, 16.591], [9.723, 7.624, 15.708], [1.929, 9.335, 15.436], [10.657, 5.863, 16.509], [7.077, 5.644, 15.245], [7.538, 7.51, 16.311], [5.306, 5.422, 14.255]]}, "run_times": ["melt and quench of 2 cells with the learned potential PET-MAD, 64 runs (168 atoms): 2,308 to 5,326 s each on 4 vCPUs (AMD EPYC, Intel Xeon).", "r²SCAN relaxation, 125 runs (168 atoms): 147 to 1,434 s each on 16 vCPUs (AMD EPYC, Intel Xeon).", "HSE06 single point, 4 runs (168 atoms): 546 to 1,213 s each on 16 vCPUs (AMD EPYC, Intel Xeon)."]}